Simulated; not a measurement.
{"formula": "CsRb(NH2)2", "space_group": "Pm", "property": "refractive index and optical absorption", "method": {"name": "r²SCAN+rVV10 by independent particles, moved to HSE06's gap, without excitons, local fields, phonons or spin–orbit coupling", "program": "dft", "known_error": "In our tests on 54 crystals with direct gaps over 1.2 eV, it missed the refractive index measured below the gap by 3% on average, while Abbe numbers were about a quarter too high, and absorption near the edge was often only half the measured."}, "notes": ["Local fields would lower the index and the absorption most for light polarised perpendicular to its layers. In our tests on four layered semiconductors, that index less the one within the layers was 0.2 to 0.6 too high, so a large birefringence may be half the real one, and a small one many times too small or of the wrong sign.", "The onsets share the error of HSE06's gap. In our tests on 150 semiconductors to which it gave 1 to 4 eV, HSE06 missed the measured gap by 0.3 eV on average, and was up to about 1 eV too narrow in ionic ones.", "The remaining notes are on the crystal's structure and ground state.", "The gap in r²SCAN+rVV10 is typically 20 to 30% too narrow, by our tests."], "values": {"refractive_index_at_long_wavelengths": 1.65, "electronic_permittivity": 2.74, "refractive_index_at_589_nm": 1.69, "refractive_index_at_589_nm_by_polarisation": {"along b": 1.64, "nearly perpendicular to the ab plane": 1.67, "at 4° from a": 1.74}, "birefringence_at_long_wavelengths": 0.074, "birefringence_at_589_nm": 0.099, "abbe_number": 28, "onset_of_direct_absorption_at_1_per_μm_eV": 3.65, "onset_above_band_gap_eV": 0.24, "onset_of_direct_absorption_at_10_per_μm_eV": 5.23, "direct_absorption_at_589_nm_per_μm": 0, "efficiency_of_an_ideal_solar_cell_0.5_μm_thick_by_direct_absorption_percent": 0.9}, "structure": {"cell": {"a": 4.933, "b": 4.006, "c": 6.516, "beta": 98.68}, "sites": [["Cs", "1a", 0, 0, 0], ["Rb", "1b", 0.4114, 0.5, 0.6041], ["N", "1a", 0.9131, 0, 0.5315], ["N", "1b", 0.4763, 0.5, 0.0853], ["H", "2c", 0.5434, 0.3023, 0.1793], ["H", "2c", 0.8755, 0.1971, 0.4308]], "relaxed_in": "r²SCAN+rVV10", "starting_structure": "a calculated one from the Open Quantum Materials Database"}, "ground_state": {"method": "r²SCAN+rVV10", "program": "dft", "energy_above_hull_meV_per_atom": 7, "magnetic_order": "none"}, "notes_on_the_results": {"notes": ["Every transition is moved up by 0.89 eV, which makes the least direct gap 3.43 eV, as in HSE06. That is also its band gap, to within 0.02 eV.", "The transition across r²SCAN+rVV10's least direct gap, at Γ, is weak: its Kane energy 2|p|²/m is 0.36 eV, as a mean over polarisations. The first transition at that point whose mean Kane energy is 1 eV or more lies 0.22 eV higher.", "Some polarisation reaches 1 per μm at 3.49 eV, and at 4.65 eV all of them do, a spread of 1.16 eV. The first polarisation lies at 18° from a and the last along b, 90° apart.", "Up to 10 eV, the mean ε₂, smoothed by 0.1 eV, has peaks of 1.8 at 6.5 eV, 1.6 at 8.4 eV and 1.9 at 9.1 eV."]}, "run_times": {"this_property": ["HSE06 single point with band energies (8 atoms, 72 k-points, bands at 2 k-points): 10 s on 16 vCPUs (Intel Xeon).", "r²SCAN+rVV10 single point with independent-particle optics (8 atoms, 144 k-points, 72-point k-mesh for the optics, 43 bands, k·p interpolation between the k-points): 33 s on 4 vCPUs (Intel Xeon).", "r²SCAN+rVV10 single point with independent-particle optics (8 atoms, 144 k-points, 1 k-point for the optics, 14 empty bands): 21 s on 4 vCPUs (Intel Xeon).", "Together these used 6.3 vCPU-minutes."]}}